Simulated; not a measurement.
{"formula": "AgZn2GaO4", "space_group": "I-42m", "property": "band gap under pressure", "method": {"name": "r²SCAN, from cells of slightly less and more volume with the shape and atoms relaxed, at 0 K", "program": "dft", "known_error": "In our tests of r²SCAN on nine mostly stiff crystals without moments, the gap's dE/d ln V was on average 1.0 eV from the measured one and its dE/dP 7 meV per GPa, though a soft crystal's error per GPa can be many times that."}, "notes": ["The remaining notes are on the crystal's structure and ground state.", "r²SCAN puts Cu's and Ag's filled d levels too high, so such a compound's gap is typically 0.8 to 1.5 eV too narrow, and can close."], "caution": "Some of these results are doubtful; see the notes after them.", "values": {"gap_slope_with_pressure_meV_per_GPa": 6.6, "gap_slope_with_log_volume_eV": -0.88, "least_direct_gap_slope_with_log_volume_eV": -1.64, "hydrostatic_bulk_modulus_GPa": 133}, "structure": {"cell": {"a": 4.84, "c": 8.588}, "sites": [["Ag", "2a", 0, 0, 0], ["Zn", "4d", 0, 0.5, 0.25], ["Ga", "2b", 0, 0, 0.5], ["O", "8i", 0.2091, 0.2091, 0.3637]], "relaxed_in": "r²SCAN", "starting_structure": "a calculated one from the Alexandria database"}, "ground_state": {"method": "r²SCAN", "program": "dft", "energy_above_hull_meV_per_atom": 79, "band_gap_eV": 0.48, "magnetic_order": "none"}, "notes_on_the_results": {"notes": ["With 2% less and more volume (steps of 0.02 in ln V), and the shape and atoms relaxed, the pressure changes by +2.75 and −2.57 GPa, which is a bulk modulus of 133 GPa. Each 1% of volume changes a by 0.15% and c by 0.70%.", "The r²SCAN gap changes by +17 meV when squeezed and by −18 meV when stretched, so dE/d ln V is −0.88 eV and dE/dP is 6.6 meV per GPa.", "The least direct gap changes by +34 meV when squeezed and by −32 meV when stretched, so its dE/d ln V is −1.64 eV and its dE/dP is 12.3 meV per GPa.", "A slope of under 1 eV in the volume is within the method's error, so even its sign is unsure."]}, "run_times": {"this_property": ["r²SCAN relaxation in a fixed cell, 7 runs (8 atoms, 432 k-points): from 12 s (1 step) to 24 s (3 steps) on 4 vCPUs (AMD EPYC), summing to 2.0 min.", "r²SCAN single point with band energies, 3 runs (8 atoms, 245 k-points): from 9 s to 10 s (both of those: bands at 41 k-points) on 4 vCPUs (AMD EPYC), summing to 29 s.", "Together these used 9.9 vCPU-minutes."]}}